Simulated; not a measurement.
{"formula": "YIrIn5", "space_group": "P4/mmm", "property": "surface energy and work function", "of": {"face": "(0 0 1)", "termination": "half a plane of Ir, with 2 In at 1.48 Å beneath it as cut"}, "method": {"name": "r²SCAN on a slab", "program": "dft", "known_error": "In our r²SCAN tests, work functions were 0.2 eV too low on average and up to 0.7 (37 faces of 16 crystals), and five elements' mean surface energies within 21% of measurement; compounds' are untested."}, "notes": ["The surface stress is rough: in our test on one face of a metal, it went from 0.8 to 1.9 N/m with the mesh and the thickness.", "The cut leaves half of one plane on each side, and a face that ends in a whole plane can have very different values.", "The cut breaks 18.5 Ir–In (2.75 Å) and 9.3 In–In (2.96 Å) bonds per nm², for the two new faces together.", "The slab is bare and stoichiometric. A learned potential (PET-OMat) chose its cut and starting positions, from which r²SCAN relaxed it. A reconstruction may have been missed, and no other thickness was tried.", "The values leave out spin–orbit coupling."], "values": {"surface_energy_J_per_m2": 1.02, "work_function_eV": 4.33, "tensile_surface_stress_averaged_over_directions_N_per_m": -1.1, "outer_atoms_move_out_from_slab_middle_A": {"Ir": -0.92}}, "structure": {"cell": {"a": 4.644, "c": 7.444}, "sites": [["Y", "1a", 0, 0, 0], ["Ir", "1b", 0, 0, 0.5], ["In", "1c", 0.5, 0.5, 0], ["In", "4i", 0, 0.5, 0.3012]], "relaxed_in": "r²SCAN", "starting_structure": "a calculated one from the Open Quantum Materials Database", "slab": {"atoms": 28, "thickness_A": 14.9, "surface_cell": {"a": 6.57, "b": 6.57, "gamma": 90.0}}}, "ground_state": {"method": "r²SCAN", "program": "dft", "energy_above_hull_meV_per_atom": 0, "magnetic_order": "none"}, "notes_on_the_results": {"notes": ["Relaxing forms new Y–Ir bonds of 2.65 Å.", "Another cut of this face gives 0.95 J/m², as the mean of its two sides."]}, "run_times": {"this_property": ["The learned potential PET-OMat, first guess at the structure, which DFT may not use (7 atoms): 7 s on 4 vCPUs (Intel Xeon).", "The learned potential PET-OMat, screening and relaxations of candidate slabs, 3 runs (at most 112 atoms): from 47 s (1 face) to 4.2 min (13 faces) on 16 vCPUs (AMD EPYC), summing to 5.8 min.", "r²SCAN relaxation in a fixed cell, 5 runs (cell with vacuum): from 21 s (14 atoms, 64 k-points, 4 steps) to 2.0 min (42 atoms, 24 k-points, 6 steps) on 16 vCPUs (Intel Xeon), summing to 5.4 min.", "r²SCAN single point, 6 runs: from 13 s (14 atoms, 9×9×9 k-mesh) to 94 s (35 atoms, 54 k-points, cell with vacuum) on 16 vCPUs (Intel Xeon), summing to 6.0 min.", "r²SCAN single point, 4 runs: from 27 s (7 atoms, 1,296 k-points) to 77 s (7 atoms, 1,458 k-points) on 4 vCPUs (Intel Xeon), summing to 3.8 min.", "Together these used 4.9 vCPU-hours.", "These runs were for 5 cuts of its faces together."]}}